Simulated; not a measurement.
{"formula": "MoS2", "space_group": "P6_3/mmc", "property": "point defect", "of": {"defect": "H on S's site"}, "method": {"name": "HSE06 supercell at one k-point, with the atoms relaxed from where r²SCAN+rVV10 left them after a search in PBEsol, and corrected for its size, with r²SCAN+rVV10's changes of energy in a larger supercell of 114 atoms", "program": "VASP 6.6.1, with our DFT code for the band gap and the permittivities, and pydefect 0.10.1 for the correction", "known_error": "This sort of defect wasn't checked systematically, but donors' levels deeper than 0.1 eV were 0.3 eV from measured ones on average, and anion vacancies' 0.5 eV; those tests had no larger supercell and no relaxation in the hybrid. This method failed a later check on impurities of many sorts, though it would have passed without the cases in Ge. It missed 11 of 52 measured levels, and we allowed at most a fifth. With each missed one put at a band edge, it was off by 17% of the gap on average, and a guess of mid-gap by 24%. That leaves out 54 more, which it hadn't settled or hadn't been run for. Of the 33 in hosts other than Ge it missed 2, and was off by 9%, against that guess's 24%."}, "notes": ["Charges from +1 to −3 were calculated, in a supercell of 54 atoms whose images lie 9.5 Å apart. There, at one mean-value k-point, away from Γ, VASP relaxed 16 defect structures with PBEsol, and then, with r²SCAN+rVV10, the best at each charge that the defect held. A relaxation stops, often at its first step in the second functional, once it is predicted to gain under 4 meV more in the first or 8 meV in the second, and that gain is counted. One that runs out of steps may have up to 50 meV left. The size correction (after Kumagai and Oba) uses a static permittivity of 5.8 to 14.8 by axis.", "Each charge's spin was chosen at a k-point that splits degenerate levels, and in PBEsol unless another came close there, so a higher one may be the true one. Only the nearest neighbours are listed, so longer bonds may be left out."], "caution": "Some of these results are doubtful; see the notes after them.", "values": {"host_band_gap_eV": 1.45, "stable_charges": null, "transition_levels": [{"charges": "+1/0", "above_valence_band_eV": null, "below_conduction_band_eV": null}, {"charges": "0/-1", "above_valence_band_eV": null, "below_conduction_band_eV": null}]}, "structure": {"cell": {"a": 3.173, "c": 12.435}, "sites": [["Mo", "2c", "1/3", "2/3", 0.25], ["S", "4f", "1/3", "2/3", 0.6249]], "relaxed_in": "r²SCAN+rVV10", "starting_structure": "a measured one from the Crystallography Open Database"}, "ground_state": {"method": "r²SCAN+rVV10", "program": "our DFT code", "energy_above_hull_meV_per_atom": 0, "magnetic_order": "none"}, "notes_on_the_results": {"notes": ["VASP then relaxed the perfect cell and five of the defect's structures in HSE06, on the same lattice but without dispersion forces. The perfect cell's atoms moved by up to 0.02 Å, which gained 0.19 eV, and the defect's structures were given the same moves beforehand. The valence-band top is the perfect cell's highest level, moved by r²SCAN's step from its k-point to the true top. The gap of 1.45 eV is HSE06's by our DFT code on r²SCAN's structure, less the 0.02 eV by which relaxing narrowed it at the cell's k-point.", "A carrier is widely spread in the hybrid. In so small a cell its exchange with itself and the size correction then make its level too deep, so that isn't settled.", "A charge of −2 isn't counted, since its last carriers are probably the band's own, which only so small a cell holds near the defect.", "With r²SCAN+rVV10, VASP also relaxed the states that are stable or nearly so in a larger supercell, of 114 atoms whose images lie 13.8 Å apart, and corrected them likewise. That changed their energies by −0.10 eV at +1, −0.06 eV at 0 and −0.11 eV at −1. HSE06 wasn't run in that cell, and its energies at those charges are given the same changes.", "As the Fermi level rises through the gap, the defect's charge seems to go from +1 to 0, then −1, then −2. (+1/0) isn't settled, and came out 0.13 eV above the valence-band top and 1.32 eV below the conduction-band bottom. (0/−1) isn't settled, and came out 0.75 eV above the valence-band top and 0.70 eV below the conduction-band bottom. (−1/−2) isn't settled, and came out 1.31 eV above the valence-band top and 0.15 eV below the conduction-band bottom.", "Counting from the valence-band top, the study from r²SCAN+rVV10's energies, in HSE06's gap of 1.47 eV on r²SCAN's structure, has (+1/0) at 0.28 eV; (0/−1) at 0.84 eV.", "At a charge of +1, it has 3 Mo at 2.07 Å, where S had 3 Mo at 2.39 Å, and lies 0.5 Å off the site. At a charge of 0, with one unpaired electron and 78% of the atoms' spin on two Mo, it has 3 Mo at 2.04 to 2.08 Å, where S had 3 Mo at 2.39 Å, and lies 0.5 Å off the site. At a charge of −1, with two unpaired electrons and 85% of the atoms' spin on three Mo, it has 3 Mo at 2.00 to 2.15 Å, where S had 3 Mo at 2.39 Å, and lies 0.6 Å off the site. At a charge of −2, with one unpaired electron and 49% of the atoms' spin on three Mo, it has 3 Mo at 1.97 to 2.09 Å, where S had 3 Mo at 2.39 Å, and lies 0.7 Å off the site.", "At a charge of −3 the run of a structure that isn't among the stable ones in r²SCAN didn't finish soundly, and is left out.", "The defect's own relaxation in HSE06 gained 0.00 eV at +1, 0.00 eV at 0, 0.00 eV at −1 and 0.07 eV at −2. At a charge of −2 a carrier has a wide orbital, which in so small a cell gains up to 0.13 eV too much by exchange with itself, so it may be bound that much less.", "The following capture's numbers are only for information, and aren't settled, since its level isn't. At a charge of −1 the defect can capture a hole from the valence-band top, which frees 0.75 eV. The atoms then move, by 1.0 amu^½ Å in mass-weighted distance, and give 0.06 eV to phonons, so the emission peaks at 0.69 eV. They relax too little within the cell for the phonons' energy to be told from noise, but by a classical estimate the band is 0.14 eV wide at half its height at 300 K. As it came, that energy is 34 meV, for a Huang–Rhys factor of 1.9, which is only for information. The two states' parabolas cross 1.8 eV up, which is the classical barrier to capture without light. Any error in HSE06's gap passes into these energies.", "At a charge of −2 the host's own atoms have taken moments in the hybrid, which the runs without spin lack. That can make it far too stable, so these levels and energies can't be trusted. That near the conduction-band bottom, and at so high a charge, (−1/−2) may not lie in the gap at all, given the error of the correction for the cell's size.", "This defect has settled charges or levels only in r²SCAN+rVV10, so no other functional confirms them.", "The remaining notes are on the crystal's structure and ground state.", "At its size, the gap in r²SCAN+rVV10 is typically 20 to 40% too narrow, by our tests, and can be under half the real one."]}, "run_times": {"this_property": ["Our DFT code, r²SCAN single point, 2 runs (6 atoms): 4 s (98 k-points) and 9 s (432 k-points) on 4 vCPUs (Intel Xeon).", "Our DFT code, r²SCAN single point with band energies, 4 runs (6 atoms): from 7 s (98 k-points, bands at 8 k-points) to 11 s (98 k-points, bands at 79 k-points) on 4 vCPUs (Intel Xeon), summing to 34 s.", "Our DFT code, HSE06 single point with band energies (6 atoms, 243 k-points, bands at 4 k-points): 47 s on 16 vCPUs (Intel Xeon).", "Our DFT code, r²SCAN DFPT Γ-point phonons, permittivity and Born charges with their ground state (6 atoms, 243 k-points, further k-points of its own for the field's response): 12 s on 16 vCPUs (Intel Xeon).", "pydefect, finite-size charge corrections, 24 runs: 2 to 4 s each on 4 vCPUs (AMD EPYC), summing to 69 s.", "Its runs, timed or not, include those on the perfect crystal, and the semilocal search for the defect's structures."]}}